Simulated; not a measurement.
{"formula": "Ba2Sr3CaS6", "space_group": "C2/m", "property": "relaxed structure and formation energy", "method": {"name": "r²SCAN+rVV10", "program": "dft", "known_error": "On compounds with a large volume per atom in our tests, it missed measured formation enthalpies by 0.06 eV per atom and volumes by 1.7% on average. Its competing phases and elements may have used any of our builds. Put on one zero, their energies agreed within 0.13 meV per atom in nine of ten, but about one magnetic run in fifty ended in another state."}, "notes": ["A learned potential took the relaxation's first steps, and DFT finished it. No distortion of lower symmetry was looked for, except any that an order of spins or orbitals brings, so the crystal may be unstable against one.", "The hull is built from a list of measured and predicted phases of these elements, in the same method. Most of those were relaxed by a learned potential and then loosely by DFT, which in a few left the potential's cell as it was.", "A label such as Sr1 counts that element's sites, in the structure's order.", "The formation energy is relative to bcc Ba, fcc Sr (ferromagnetic in r²SCAN+rVV10, unlike the real metal; the moments lower that metal by about 8 meV per Sr atom), fcc Ca and orthorhombic S₈.", "Our list of phases has no other structure of this formula, so none was compared.", "The gap in r²SCAN+rVV10 is typically 20 to 30% too narrow, by our tests."], "structure": {"cell": {"a": 7.473, "b": 12.942, "c": 7.46, "beta": 109.53}, "sites": [["Ba", "4g", 0, 0.1667, 0], ["Sr", "2c", 0, 0, 0.5], ["Sr", "4h", 0, 0.3332, 0.5], ["Ca", "2b", 0, 0.5, 0], ["S", "4i", 0.2681, 0, 0.2525], ["S", "8j", 0.2442, 0.3412, 0.2561]], "relaxed_in": "r²SCAN+rVV10", "before_relaxation": {"source": "a calculated one from the Alexandria database", "space_group": "C2/m", "cell": {"a": 7.541, "b": 13.057, "c": 7.525, "beta": 109.51}, "sites": [["Ba", "4g", 0, 0.1667, 0], ["Sr", "2c", 0, 0, 0.5], ["Sr", "4h", 0, 0.3339, 0.5], ["Ca", "2b", 0, 0.5, 0], ["S", "4i", 0.2685, 0, 0.2523], ["S", "8j", 0.2443, 0.3413, 0.2566]]}}, "values": {"formation_energy_eV_per_atom": -2.439, "energy_above_hull_meV_per_atom": 36, "cohesive_energy_eV_per_atom": 5.02, "band_gap_eV": 2.68, "gap_is_direct": false, "least_direct_gap_eV": 2.99, "density_g_per_cm3": 3.76, "volume_Å3_per_atom": 28.33, "magnetic_order": "none", "dimensions_of_bonding": 3, "is_polar": false, "nearest_neighbours_Å": {"Ca–S": 2.95, "Sr–S": 2.98, "Ba–S": 3.11}, "neighbours": {"Ba": "6 S (2 at 3.11 and 4 at 3.12 Å) [BaS₆ octahedron]", "Sr1": "6 S (4 at 2.98 and 2 at 3.15 Å) [SrS₆ octahedron]", "Sr2": "6 S (2 at 2.98, 2 at 2.99 and 2 at 3.12 Å) [SrS₆ octahedron, angles 87 to 93°]", "Ca": "6 S (2 at 2.95 and 4 at 2.98 Å) [CaS₆ octahedron]", "S1": "1 Ca at 2.95 Å, 3 Sr (2 at 2.99 and 1 at 3.15 Å) and 2 Ba at 3.11 Å", "S2": "3 Sr (2 at 2.98 and 1 at 3.12 Å), 1 Ca at 2.98 Å and 2 Ba at 3.12 Å"}, "lowest_mixture_of_other_formulas": [{"formula": "SrS", "space_group": "Fm-3m", "share_of_atoms": 0.5, "formation_energy_eV_per_atom": -2.489, "structure_is_from": "the Materials Project"}, {"formula": "BaS", "space_group": "Fm-3m", "share_of_atoms": 0.333, "formation_energy_eV_per_atom": -2.448, "structure_is_from": "the Materials Project"}, {"formula": "CaS", "space_group": "Fm-3m", "share_of_atoms": 0.167, "formation_energy_eV_per_atom": -2.485, "structure_is_from": "the Materials Project"}], "energy_above_that_mixture_meV_per_atom": 36}, "notes_on_the_results": {"notes": ["Through its 6 S, Ba shares edges with 3 Ba, 6 Sr and 3 Ca, and corners with 6 Sr. Through its 6 S, each Sr shares edges with 4 Ba, 6 Sr and 2 Ca, and corners with 4 Ba and 2 Ca. Through its 6 S, Ca shares edges with 6 Ba and 6 Sr, and corners with 6 Sr.", "No moments survive from a start with parallel spins.", "The band gap is indirect, from Γ to the zone-boundary point k = (0, 1, 0). The least direct gap lies at the zone-boundary point k = (0, 1, 0). Here k is in the reciprocal axes of the conventional cell."]}, "run_times": {"relaxation_and_ground_state": ["The learned potential PET-MAD, first guess at the structure, which DFT may not use (12 atoms): 12 s on 4 vCPUs (AMD EPYC).", "r²SCAN+rVV10 single point (12 atoms, 3×3×3 k-mesh, spin-polarised): 16 s on 4 vCPUs (AMD EPYC).", "r²SCAN+rVV10 single point (12 atoms, 5×5×5 k-mesh): 8 s on 16 vCPUs (AMD EPYC).", "r²SCAN+rVV10 relaxation (12 atoms, 3×3×3 k-mesh, 5 steps): 10 s on 16 vCPUs (AMD EPYC).", "r²SCAN+rVV10 single point with band energies (12 atoms, 3×3×3 k-mesh, bands at 77 k-points): 11 s on 16 vCPUs (AMD EPYC).", "r²SCAN+rVV10 single point with band energies (12 atoms, 3×3×3 k-mesh, bands at 18 k-points): 13 s on 4 vCPUs (AMD EPYC).", "Together these used 10 vCPU-minutes."]}}